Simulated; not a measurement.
{"fragment": "SiF2CH3", "formula": "SiCH3F2", "face": "Ir(111)", "about": "Part of a network of reactions for the thermal atomic layer deposition of Ir on itself. The slab was cut from the crystal at rev-vdW-DF2's lattice (a = 3.859 Å), and is 11.1 Å thick, with its lowest 67% of atoms held. In rev-vdW-DF2's tests of this slab with Cl, CO and an adatom, a finer k-mesh than the energies' moved an energy of adsorption by up to 0.02 eV (1.0%), a wider cell (where the site was the same) by 0.05 eV (2.3%), and more held layers by 0.06 eV (2.9%), where the percentages are of those energies' mean size.", "method": "Plane-wave PAW DFT. rev-vdW-DF2 made the structures and vibrations, from starts that learned potentials proposed, and r²SCAN+rVV10, optB88-vdW and RPBE are single points on those structures. optB88-vdW is close kin to rev-vdW-DF2, so their agreement shows little, and RPBE has no dispersion, so it binds large fragments too weakly. A star marks what is adsorbed. Each fragment is alone in its cell on a clean face, where a film that grows is crowded and rough. Energies are electronic, with no zero-point energy unless they say so. The slab is Ir96, with its lowest 64 atoms held, in a cell of 1.03 nm² by 27.5 Å, with a dipole correction. Its k-mesh is 2×2 shifted for structures and 3×3 shifted for energies, which are extrapolated from a Gaussian smearing of 0.2 eV. Each energy had a search for lower electronic states. rev-vdW-DF2's also tested for a magnet, and the other methods have spin only where it found one. Free molecules and solids were relaxed in rev-vdW-DF2 too, in cells and meshes of their own, and each method has one cutoff for them and the slab. Atoms count as bonded within 1.22 times the sum of their covalent radii plus 0.1 Å, and hollows of different stacking aren't told apart. Wavenumbers are with the slab held still, so by the reduced mass the stretch of a bond to one of its atoms is too low, by up to about half where that atom is much the lighter.", "search": "The learned potential PET-MAD relaxed 112 starts, which were made by docking it at random sites. It then tried 64 changes to the lowest. Another learned potential relaxed 144 more starts. DFT relaxed 3 of the proposed structures.", "known_errors": ["Against 9 binding energies of H, O and small molecules on Ru, Rh and Ir, derived from measurements, the mean absolute error was 0.33 eV (29% of the mean size) in rev-vdW-DF2, 0.49 (43%) in r²SCAN+rVV10, 0.33 (29%) in optB88-vdW and 0.29 (25%) in RPBE. In rev-vdW-DF2, all of them were too strong. RPBE's error is mostly that of NH₃ and two alkanes, which it binds too weakly or not at all. In rev-vdW-DF2, 7 differences between them of over 0.2 eV (0.61 on average) were 25% off, and 100% had the right sign. So rev-vdW-DF2 missed our pass mark (0.2 eV and 25%, with differences under 50% off and 85% right in sign). Trends between faces are barely tested. No measured case had a halogen, a precursor or a large ligand, or was on Mo or a compound.", "A random 75 early fragments were searched again, about three times as hard and from another seed. In rev-vdW-DF2 that found a state over 0.1 eV lower (3% of a mean formation energy) in 6 of them, by at most 0.8 eV. The larger ones among them had had about 50 to 65 starts on PET-MAD, where later ones have 112."], "formation_energy_eV": {"reaction": "CH4(g) + SiH4(g) + 2 HF(g) → SiF2CH3* + 3.5 H2(g)", "rev-vdW-DF2": -3.72, "r²SCAN+rVV10": -4.11, "optB88-vdW": -3.88, "RPBE": -2.7, "range": "1.41 eV, 39% of their mean size (0.39 eV without RPBE)", "signs": "agree"}, "in_rev-vdW-DF2": {"bonded": "Si to 1 Ir", "bonds_to_the_slab_Å": {"Si5–Ir(s)": [2.36]}, "own_bonds_Å": {"C1–H2": 1.1, "C1–H3": 1.1, "C1–H4": 1.1, "C1–Si5": 1.86, "Si5–F6": 1.62, "Si5–F7": 1.62}, "bader_charge_e": 0.39, "bader_charges_e": {"C1": -0.72, "H2": 0.03, "H3": 0.04, "H4": 0.02, "Si5": 2.76, "F6": -0.86, "F7": -0.86}, "work_function_eV": {"clean": 5.75, "with_it": 5.83}, "d_band_centre_of_the_bonded_atoms_when_clean_eV": -2.13, "largest_move_of_a_slab_atom_Å": 0.12, "wavenumbers_cm-1": "17 30 44 150 156 171 180 230 296 373 673 749 759 797 842 1227 1390 1395 2941 3020 3025", "structure_Å": "C1 0.00 0.00 3.43; H2 -0.49 0.96 3.22; H3 0.22 -0.06 4.51; H4 -0.70 -0.81 3.17; Si5 1.59 -0.16 2.47; F6 2.58 1.00 3.01; F7 2.30 -1.53 2.97; Ir(s) 1.43 -0.10 0.12"}, "run_times": ["a search for a fragment's poses with the learned potential PET-MAD (103 atoms): 525 s on 16 vCPUs (Intel Xeon).", "relaxations with a learned potential, and not DFT (103 atoms): 16 s on one shared H100.", "rev-vdW-DF2 relaxation of a slab, 4 runs (96 to 103 atoms): 58 to 244 s each on 16 vCPUs (AMD EPYC).", "rev-vdW-DF2 single point on a slab, with a search for lower electronic states, 3 runs (96 to 103 atoms): 30 to 508 s each on 16 vCPUs (AMD EPYC).", "r²SCAN+rVV10 single point on a slab, with a search for lower electronic states, 2 runs (96 to 103 atoms): 206 to 422 s each on 16 vCPUs (AMD EPYC).", "optB88-vdW single point on a slab, with a search for lower electronic states, 2 runs (96 to 103 atoms): 52 to 72 s each on 16 vCPUs (AMD EPYC).", "RPBE single point on a slab, with a search for lower electronic states, 2 runs (96 to 103 atoms): 39 to 68 s each on 16 vCPUs (AMD EPYC).", "rev-vdW-DF2 force constants of an adsorbate by finite differences in the DFT code, 2 runs (103 atoms): 462 to 794 s each on 16 vCPUs (AMD EPYC)."]}